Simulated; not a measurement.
{"formula": "PtS", "space_group": "P4_2/mmc", "property": "point defect", "of": {"defect": "F on S's site"}, "method": {"name": "r²SCAN supercell at one k-point, searched from several starting structures in PBEsol, corrected for its size, and set against HSE06's band edges", "program": "VASP 6.6.1, with our DFT code for the band edges and the permittivity, and pydefect 0.10.1 for the correction", "known_error": "Twenty donors' levels were 0.15 eV from measured ones on average, but the seven deeper than 0.1 eV were 0.4 off and the worst 1.4; formation energies were 0.5 eV off for Schottky and Frenkel pairs, nearly all in halides, and a like calculation of neutral oxygen vacancies was 0.8 eV off."}, "notes": ["Charges from +1 to −1 were calculated, in a supercell of 48 atoms whose images lie 9.9 Å apart. There, at one k-point, VASP relaxed seven defect structures with PBEsol, and then, with r²SCAN, the best at each charge that the defect held. A relaxation stops, often at its first step in the second functional, once it is predicted to gain under 4 meV more in the first or 8 meV in the second, and that gain is counted. One that runs out of steps may have up to 50 meV left. The size correction (after Kumagai and Oba) uses a static permittivity of 12.3 to 16.5 by axis.", "F₂ is taken as no richer than at 1000 K and 1 bar, and all else is at 0 K.", "Only the nearest neighbours are listed, so longer bonds may be left out."], "caution": "Some of these results are doubtful; see the notes after them.", "structure": {"cell": {"a": 3.495, "c": 6.112}, "sites": [["Pt", "2c", 0, 0.5, 0], ["S", "2e", 0, 0, 0.25]], "relaxed_in": "r²SCAN", "starting_structure": "a measured one from the Crystallography Open Database"}, "values": {"host_band_gap_eV": 1.66, "stable_charges": [1, 0], "transition_levels": [{"charges": "+1/0", "above_valence_band_eV": 1.44, "below_conduction_band_eV": 0.21}], "formation_energy_with_fermi_level_at_valence_band_top_eV": {"+1": 0.47, "0": 1.92}, "formation_energy_with_fermi_level_in_mid_gap_eV": 1.3, "growth_for_these_energies": {"favours_the_defect": "most", "chemical_potentials_from_elements_at_0_K_eV": {"F": -2.05, "S": -1.09}, "in_equilibrium_with": ["elemental Pt", "solid SF₆ from the Materials Project"]}, "unpaired_electrons": {"+1": 0, "0": 1}}, "ground_state": {"method": "r²SCAN", "program": "our DFT code", "energy_above_hull_meV_per_atom": 0, "magnetic_order": "none"}, "notes_on_the_results": {"notes": ["Aligned by the mean electrostatic potential, HSE06's valence-band top lies 0.54 eV below r²SCAN's, and its conduction-band bottom 0.42 eV above r²SCAN's, whose gap is 0.70 eV with the supercell's settings. These values leave out spin–orbit coupling, which narrows the ground state's gap by 0.09 eV. Unless it is said below, a deep level stays put while those edges move, so its depth changes by that edge's shift.", "At a charge of 0 the electron has a wide orbital made of the band's own states, so that electron's energy is counted from the conduction-band bottom, and moves with it from r²SCAN to HSE06.", "At a charge of +1, it has 4 Pt at 2.32 to 2.36 Å, where S had 4 Pt at 2.32 Å. At a charge of 0, with one unpaired electron and 50% of the atoms' spin on four Pt, it has 4 Pt at 2.33 to 2.36 Å, where S had 4 Pt at 2.32 Å.", "The following capture's numbers are only for information, and aren't settled, since a carrier has a wide orbital, which so small a cell confines. At a charge of 0 the defect can capture a hole from the valence-band top, which frees 1.44 eV. The atoms then move, by 1.3 amu^½ Å in mass-weighted distance, and give 0.03 eV to phonons, so the emission peaks at 1.42 eV. They relax too little within the cell for the phonons' energy to be told from noise, but by a classical estimate the band is 0.09 eV wide at half its height at 300 K. As it came, that energy is 29 meV, for a Huang–Rhys factor of 0.9, which is only for information. The two states' parabolas cross 19.6 eV up, which is the classical barrier to capture without light. Any error in HSE06's gap passes into these energies.", "With the Fermi level at the valence-band top, the formation energy is 3.69 eV at a charge of −1. By these runs that charge is never stable, and in a larger cell the defect may not keep it.", "The remaining notes are on the crystal's structure and ground state.", "Learned potentials relaxed some other structures of this formula and put them higher, and DFT didn't calculate them, so one may still be lower.", "At its size, the gap in r²SCAN is typically 20 to 40% too narrow, by our tests, and can be under half the real one."]}, "run_times": {"this_property": ["Our DFT code, r²SCAN single point (4 atoms, 128 k-points): 1 s on 4 vCPUs (AMD EPYC).", "Our DFT code, HSE06 single point with band energies (4 atoms, 216 k-points, bands at 2 k-points): 30 s on 16 vCPUs (AMD EPYC).", "Our DFT code, r²SCAN single point with band energies (4 atoms, 405 k-points, bands at 4 k-points): 3 s on 4 vCPUs (AMD EPYC).", "Our DFT code, r²SCAN DFPT Γ-point phonons, permittivity and Born charges with their ground state (4 atoms, 486 k-points, 800-point k-mesh for the field's response in a reduced basis): 63 s on 16 vCPUs (AMD EPYC).", "pydefect, finite-size charge corrections, 9 runs: 2 to 3 s each on 4 vCPUs, summing to 20 s.", "Its runs, timed or not, include those on the perfect crystal, and any on an element, but not those behind its hull of competing phases."]}}